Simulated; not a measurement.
{"guest": "Rh", "face": "RuAl(110)", "about": "Rh in place of Ru, from the face inwards. That bears on whether it gathers at the face of a growing film of RuAl, or is buried in it. The face was cut from the crystal with a = 2.99 Å, with Al and Ru outermost. In r²SCAN+rVV10 a thinner clean slab has a lower magnetic state, which isn't used.", "method": "Plane-wave PAW DFT in VASP 6.6.1, with its usual datasets at 450 eV. rev-vdW-DF2 made the structures, from the proposals of the learned potential PET-MAD. RPBE, BEEF-vdW and r²SCAN+rVV10 are single points on those, with all lengths scaled to each one's own lattice. The face is an ideal one, in a small cell with no other defect, and energies are electronic unless they say otherwise. The slab is Al36Ru36, 10.6 Å thick with its lowest 24 atoms held, in a cell of 0.76 nm² by 24.1 Å. Its k-mesh is 3×3 for structures and 4×4 shifted for energies, which are extrapolated from a Gaussian smearing of 0.2 eV, and have a dipole correction. The slab's runs have no spin, and each state was tested for a magnet from one start in rev-vdW-DF2. Against rev-vdW-DF2's, lengths are +1.0% in RPBE, +0.6% in BEEF-vdW, -0.4% in r²SCAN+rVV10. The guest is counted from solid Rh, and the atom that it replaces from solid Ru, which needn't be in equilibrium with this compound.", "search": "One Ru atom was replaced in each of 3 of its planes. At each site, PET-MAD relaxed 32 starts up to 1.5 Å off the site, and DFT the lowest one or two that stayed within 2.4 Å of it and left the other atoms on theirs. Any structure in which whole planes of the film had slid was set aside, even if lower, since these values are for the unfaulted film. The guest may be lower between the atoms, on top of the face, or where a neighbour has filled the site, none of which is sought here, and nor is any barrier.", "known_errors": ["Our check against measurements, mostly quoted ones, had only lone atoms in pure metals, with no halogen and only two on a lattice site. It added the interstitials' zero-point energies. For the deepest H's energy against the enthalpy of solution in the bulk, in 14 cases (H), rev-vdW-DF2 was off by a mean 0.11 eV (24% of their mean size), and by 21% in the changes between them, which met our mark. The first figure is 42% in RPBE, 52% in BEEF-vdW and 23% in r²SCAN+rVV10. For the face's state against the deepest, beside the enthalpy of segregation, in 15 cases (C, S, Si and H), rev-vdW-DF2 was off by a mean 0.29 eV (23% of their mean size), and by 56% in the changes between them, which missed our mark. The first figure is 25% in RPBE, 25% in BEEF-vdW and 30% in r²SCAN+rVV10. Those on a lattice site were off by 0.70 eV (50%) and 0.75 eV (79%), against measurements that we had marked beforehand as weak.", "In random samples, the differences between a case's states and tops moved by a mean 0.01 eV (1% of their mean size) and at most 0.10 eV, in 174 cases, with two more k-points each way in rev-vdW-DF2. Lone atoms' formation energies then moved by a mean 0.01 eV (1% of their mean size) and at most 0.14 eV, in 171 cases. The Bader charges' grid wasn't tested.", "Our DFT code, a second code with its own datasets, differed on the energies between states and tops by a mean 0.02 eV (1% of their mean size) and at most 0.14 eV, in 122 cases, and in r²SCAN+rVV10 by a mean 0.02 eV (1% of their mean size) and at most 0.15 eV, in 122 cases. It didn't repeat the formation energies.", "On lattice sites, a larger slab moved those differences in rev-vdW-DF2 by a mean 0.11 eV (13% of their mean size) and at most 0.53 eV, in 18 cases, and the formation energies by a mean 0.09 eV (5% of their mean size) and at most 0.59 eV, in 20 cases.", "Between the atoms, a larger slab moved those differences in rev-vdW-DF2 by a mean 0.08 eV (4% of their mean size) and at most 0.37 eV, in 9 cases, and the formation energies by a mean 0.05 eV (4% of their mean size) and at most 0.20 eV, in 9 cases.", "With three times the starts, on the same potential, 1 of 119 states and 1 of 15 tops were new or over 0.05 eV lower."], "sites": [{"site_under_the_outermost_atoms_Å": 0.0, "the_guest_lies": "in the site", "formation_energy_eV": {"rev-vdW-DF2": -1.13, "RPBE": -1.11, "BEEF-vdW": -1.09, "r²SCAN+rVV10": -1.16, "range": "0.07 eV, 6% of their mean size", "signs": "agree"}, "energy_over_that_at_4.2_Å_eV": {"rev-vdW-DF2": -0.13, "RPBE": -0.13, "BEEF-vdW": -0.14, "r²SCAN+rVV10": -0.1, "range": "0.04 eV, 32% of their mean size", "signs": "agree"}, "in_rev-vdW-DF2": {"move_off_the_site_Å": 0.02, "height_over_the_clean_face's_outermost_atoms_Å": -0.04, "nearest_neighbours_Å": {"Al": [2.56, 2.56, 2.59, 2.59, 2.59, 2.59], "Ru": [2.96, 2.96, 3.01, 3.01]}, "bader_charge_e": -1.66, "largest_move_of_a_film_atom_Å": 0.02, "it_and_its_neighbours_Å": "Rh 0.00 0.00 -0.04; Al -0.50 1.42 -2.12; Al 0.50 -1.42 -2.12; Al 2.49 -0.72 0.00; Al -2.49 0.72 0.00; Al -1.49 -2.12 0.00; Al 1.49 2.12 0.00; Ru 2.00 0.71 -2.11; Ru -2.00 -0.71 -2.11; Ru -1.00 2.84 -0.02; Ru 1.00 -2.84 -0.02"}}, {"site_under_the_outermost_atoms_Å": 2.1, "the_guest_lies": "in the site", "formation_energy_eV": {"rev-vdW-DF2": -0.99, "RPBE": -0.95, "BEEF-vdW": -0.93, "r²SCAN+rVV10": -1.01, "range": "0.08 eV, 8% of their mean size", "signs": "agree"}, "energy_over_that_at_4.2_Å_eV": {"rev-vdW-DF2": 0.01, "RPBE": 0.02, "BEEF-vdW": 0.02, "r²SCAN+rVV10": 0.05, "range": "0.04 eV, of values near zero", "signs": "too near zero to tell"}, "in_rev-vdW-DF2": {"move_off_the_site_Å": 0.02, "height_over_the_clean_face's_outermost_atoms_Å": -2.13, "nearest_neighbours_Å": {"Al": [2.58, 2.58, 2.59, 2.59, 2.6, 2.6, 2.6, 2.6], "Ru": [2.98, 2.98, 2.98, 2.98, 2.98, 2.98]}, "bader_charge_e": -1.78, "largest_move_of_a_film_atom_Å": 0.02, "it_and_its_neighbours_Å": "Rh 0.00 0.00 -2.13; Al 0.50 -1.42 -4.23; Al -0.50 1.42 -4.23; Al 1.50 2.12 -2.12; Al -1.50 -2.12 -2.12; Al 2.50 -0.71 -2.12; Al -2.50 0.70 -2.12; Al 0.50 -1.41 0.00; Al -0.50 1.41 0.00; Ru 1.99 0.70 -4.23; Ru -2.00 -0.70 -4.23; Ru -1.99 -0.70 -0.02; Ru -1.00 2.81 -2.11; Ru 0.99 -2.81 -2.11; Ru 1.99 0.70 -0.02"}}, {"site_under_the_outermost_atoms_Å": 4.2, "the_guest_lies": "in the site", "formation_energy_eV": {"rev-vdW-DF2": -1.0, "RPBE": -0.97, "BEEF-vdW": -0.95, "r²SCAN+rVV10": -1.06, "range": "0.11 eV, 11% of their mean size", "signs": "agree"}, "in_rev-vdW-DF2": {"move_off_the_site_Å": 0.0, "height_over_the_clean_face's_outermost_atoms_Å": -4.22, "nearest_neighbours_Å": {"Al": [2.59, 2.59, 2.6, 2.6, 2.6, 2.6, 2.6, 2.6], "Ru": [2.98, 2.98, 2.99, 2.99, 2.99, 2.99]}, "bader_charge_e": -1.87, "largest_move_of_a_film_atom_Å": 0.01, "it_and_its_neighbours_Å": "Rh 0.00 0.00 -4.22; Al 0.50 -1.42 -2.11; Al -0.50 1.42 -2.11; Al 1.50 2.12 -4.22; Al -1.50 -2.12 -4.22; Al -2.50 0.71 -4.22; Al 2.50 -0.71 -4.22; Al -0.50 1.41 -6.35; Al 0.50 -1.41 -6.35; Ru -1.99 -0.70 -2.12; Ru 1.99 0.70 -2.12; Ru 1.00 -2.82 -4.22; Ru -1.00 2.82 -4.22; Ru 1.99 0.70 -6.33; Ru -1.99 -0.71 -6.33"}}], "run_times": ["rev-vdW-DF2 single points on a crystal at several volumes in VASP, 3 runs (1 to 2 atoms): 361 to 379 s each on 16 vCPUs (AMD EPYC).", "RPBE single points on a crystal at several volumes in VASP, 3 runs (1 to 2 atoms): 28 to 45 s each on 16 vCPUs (AMD EPYC, Intel Xeon).", "BEEF-vdW single points on a crystal at several volumes in VASP, 3 runs (1 to 2 atoms): 242 to 384 s each on 16 vCPUs (AMD EPYC, Intel Xeon).", "r²SCAN+rVV10 single points on a crystal at several volumes in VASP, 3 runs (1 to 2 atoms): 82 to 132 s each on 16 vCPUs (AMD EPYC).", "a search with the learned potential PET-MAD, 4 runs (72 atoms): 30 to 51 s each on 16 vCPUs (AMD EPYC, Intel Xeon).", "rev-vdW-DF2 relaxation of a slab in VASP, with the learned potential PET-MAD choosing the steps, 5 runs (72 atoms): 670 to 1,298 s each on 16 vCPUs (AMD EPYC, Intel Xeon).", "rev-vdW-DF2 single point on a slab in VASP, with Bader's charges by critic2, 4 runs (72 atoms): 677 to 716 s each on 16 vCPUs (AMD EPYC, Intel Xeon).", "RPBE, BEEF-vdW and r²SCAN+rVV10 single points on a slab in VASP, 4 runs (72 atoms): 2,396 to 4,978 s each on 16 vCPUs (AMD EPYC, Intel Xeon).", "rev-vdW-DF2 test for spin in VASP, 4 runs (72 atoms): 1,593 to 2,730 s each on 16 vCPUs (AMD EPYC, Intel Xeon)."]}